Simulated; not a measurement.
{"formula": "LuH2", "space_group": "Fm-3m", "property": "relaxed structure and ground state", "method": {"name": "BEEF-vdW", "program": "VASP 6.6.1", "in_general": "The crystal is relaxed with density functional theory in VASP, a plane-wave PAW code, using BEEF-vdW, a nonlocal van der Waals functional that was trained on molecules, solids and surfaces, with spin. DFT starts from a learned potential's guess (PET-MAD or PET-OMat) where that lies near the starting structure, and from the starting structure too where the guess goes far. A few collinear magnetic orders are tried wherever a moment survives, and the relaxation keeps the starting symmetry unless such an order lowers it. All this is at 0 K, for perfectly ordered crystals, without zero-point energy, spin–orbit coupling or a Hubbard U. VASP gives the energies, forces and stresses, and our own optimiser moves the atoms and the cell, with the stress corrected for the finite cutoff."}, "structure": {"cell": {"a": 5.038}, "sites": [["Lu", "4a", 0, 0, 0], ["H", "8c", 0.25, 0.25, 0.25]], "relaxed_in": "BEEF-vdW", "starting_structure": "a measured one from the Crystallography Open Database", "before_relaxation": {"space_group": "Fm-3m", "cell": {"a": 5.033}, "sites": [["Lu", "4a", 0, 0, 0], ["H", "8c", 0.25, 0.25, 0.25]]}}, "values": {"volume_Å3_per_atom": 10.66, "density_g_per_cm3": 9.19, "formation_energy_eV_per_atom": -0.582, "band_gap_eV": 0.0, "magnetic_order": "none"}, "measured": ["Measured at an unlisted temperature: a = 5.033 Å (Wyckoff, Crystal Structures, volume 1, 1963; COD 9009021). The relaxed volume is 0.3% larger."], "notes_on_the_results": {"notes": ["Relaxed LuH₂: space group Fm-3m, 3 atoms in the primitive cell, 10.66 Å³ per atom, 9.19 g/cm³", "Neighbours: Lu has 8 H at 2.18 Å and 12 Lu at 3.56 Å [LuH₈ cube]. H has 4 Lu at 2.18 Å.", "Formation energy: −0.582 eV per atom, from hcp Lu (space group P6_3/mmc) and H₂ molecules.", "Magnetism: no moments. No lower state came from starting with parallel spins.", "Band gap (BEEF-vdW): none, so it is a metal. The density of states at the Fermi level, averaged over about 0.1 eV, is 0.20 per eV per atom."]}, "run_times": {"this_calculation": ["VASP, BEEF-vdW single point, 3 runs (3 atoms, light settings): from 12 s (9×9×9 k-mesh) to 33 s (9×9×9 k-mesh, spin-polarised) on 16 vCPUs (AMD EPYC), summing to 61 s.", "The learned potential PET-OMat, finite-difference Hessian to precondition DFT's relaxation, 2 runs (3 atoms): 8 s each on 4 vCPUs (Intel Xeon).", "VASP, BEEF-vdW relaxation, 2 runs (3 atoms, 3 steps): 43 s (9×9×9 k-mesh) and 58 s (15×15×15 k-mesh) on 16 vCPUs (AMD EPYC).", "VASP, BEEF-vdW single point with band energies (3 atoms, 11×11×11 k-mesh, bands at 132 k-points): 19 s on 16 vCPUs (Intel Xeon).", "Together these used 49 vCPU-minutes."]}}